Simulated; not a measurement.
{"formula": "V4GaAl3", "space_group": "C2/m", "property": "plasma frequency and Fermi velocity", "method": {"name": "r²SCAN", "program": "The DFT code and BoltzTraP2 26.3.1", "known_error": "In our tests on 28 metals, its plasma frequencies missed the measured ones by 13% in the median and were mostly too high, most of all in the magnets Fe and FeSn, at 1.7 and 2.6 times the measured."}, "notes": ["BoltzTraP2 interpolated the bands from 516 irreducible k-points. The sums over the Fermi surface are at 300 K, without spin–orbit coupling. The plasma frequency is Drude's, unscreened. All electrons are taken to have one mean free path λ, which isn't calculated. Correlations that make electrons heavier are left out.", "These are the figures of the magnetic order that is given, and can change much with that order.", "The remaining notes are on the crystal's structure and ground state.", "r²SCAN can give a metal moments that are too large, or that the real one lacks, and can choose the wrong order.", "r²SCAN's large moments on V made several metals' volumes over 5% too large in our tests."], "structure": {"cell": {"a": 9.071, "b": 3.489, "c": 8.168, "beta": 116.79}, "sites": [["V", "4i", 0.2499, 0, 0.3743], ["V", "4i", 0.2508, 0, 0.8761], ["Ga", "2a", 0, 0, 0], ["Al", "2c", 0, 0, 0.5], ["Al", "4i", 0.4996, 0, 0.7502]], "relaxed_in": "r²SCAN", "starting_structure": "a calculated one from the Alexandria database"}, "values": {"plasma_frequency_eV": 3.27, "rms_fermi_velocity_1e5_m_per_s": 4.06, "resistivity_times_mean_free_path_1e-16_ohm_m2": 19.5, "lowest_plasma_frequency_eV": 2.73, "highest_plasma_frequency_eV": 3.69, "resistivity_times_mean_free_path_along_best_axis_1e-16_ohm_m2": 15.4, "resistivity_times_mean_free_path_along_worst_axis_1e-16_ohm_m2": 29.0}, "ground_state": {"method": "r²SCAN", "program": "dft", "energy_above_hull_meV_per_atom": 32, "magnetic_order": "antiferromagnetic"}, "notes_on_the_results": {"notes": ["The plasma frequency is 3.69 eV at 9° from [10−1], 3.31 at 2° from [101] and 2.73 along b, with a root mean square of 3.27. On their own k-mesh, these sums have 0.36 states per eV and atom at the Fermi level.", "The resistivity times λ is 15.4 × 10⁻¹⁶ Ω m² along [10−1], 18.4 at 7° from [101] and 29.0 along b, with a harmonic mean of 19.5."]}, "run_times": {"this_property": ["r²SCAN single point with band energies, 3 runs (8 atoms, 810 k-points, spin-polarised): from 28 s (bands at 184 k-points) to 40 s (bands at 516 k-points) on 16 vCPUs (AMD EPYC), summing to 1.7 min.", "BoltzTraP2, band interpolation and Boltzmann transport, 2 runs (8 atoms): 5 s (10 bands, 184 irreducible k-points) and 6 s (12 bands, 516 irreducible k-points) on 4 vCPUs (AMD EPYC).", "Together these used 28 vCPU-minutes."]}}